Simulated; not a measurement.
{"formula": "UHCl2", "space_group": "P6_3/mmc", "property": "magnetic ground state among collinear orders", "method": {"name": "r²SCAN+rVV10", "program": "dft", "known_error": "On compounds of Ce, Yb and the actinides in our tests, it told rightly whether a magnet has a net moment or is an antiferromagnet in 29 of 41, and gave moments to 30 of 43 that have no magnetic order. Its competing phases and elements may have used any of our builds. Put on one zero, their energies agreed within 0.13 meV per atom in nine of ten, but about one magnetic run in fifty ended in another state."}, "notes": ["The moments are spins alone, and a site's is that within a sphere whose radius is about 0.4 of its atom's shortest bond.", "The values with spin–orbit coupling rest on a further run, with no atom moved and the spins started along c. All the others leave it out. A small change in an actinide's spin doesn't show that the coupling matters little.", "A partly filled 5f shell has several states in r²SCAN, and a calculation can end in one that is up to 0.1 eV per atom above the lowest, with another gap and another ranking of the magnetic orders.", "The moments on uranium are the spins alone, without the orbital moment, which opposes the spin and is usually as large or larger. The real moments on uranium, and their order, may be quite different, or they may vanish.", "The fillings of the 5f orbitals in these states weren't compared, so some of the difference between them may not be a coupling of the spins.", "r²SCAN puts the filled 5f levels of uranium too high and the empty ones too low, so the real gap may be much wider than r²SCAN's, as it was by 1.5 to 2 eV in our tests of three dioxides.", "With spin–orbit coupling a gap in r²SCAN+rVV10 is usually too narrow, so it needn't be nearer the real one than the gap without."], "caution": "Some of these results are doubtful; see the notes after them.", "structure": {"cell": {"a": 3.915, "c": 12.89}, "sites": [["U", "2b", 0, 0, 0.25], ["H", "2c", "1/3", "2/3", 0.25], ["Cl", "4f", "1/3", "2/3", 0.6113]], "relaxed_in": "r²SCAN+rVV10", "starting_structure": "a calculated one from the Open Quantum Materials Database"}, "values": {"magnetic_order": "antiferromagnetic", "kind_of_order_is_decided_in_this_method": true, "net_moment_μB_per_formula_unit": 0.0, "site_moments_μB": {"U": [2.3, -2.3]}, "with_spin_orbit": {"sizes_of_spin_moments_μB": {"U": 2.16}}, "without_it_on_the_same_k_points": {"sizes_of_spin_moments_μB": {"U": 2.3}}, "list_of_orders": [{"order": "spins opposed in 2/3 of the U–U pairs at 3.92 Å, all at 6.45 Å and 2/3 at 6.80 Å", "energy_meV_per_magnetic_atom": -40}, {"order": "the ground state's order (spins opposed in 2/3 of the U–U pairs at 3.92 Å, none at 6.45 Å and 2/3 at 6.80 Å)", "energy_meV_per_magnetic_atom": -40}, {"order": "spins opposed in 2/3 of the U–U pairs at 3.92 Å, half at 6.45 Å and 2/3 at 6.80 Å", "energy_meV_per_magnetic_atom": -40}, {"order": "spins opposed in none of the U–U pairs at 3.92 Å, half at 6.45 Å and none at 6.80 Å", "energy_meV_per_magnetic_atom": -11.6}, {"order": "parallel spins", "energy_meV_per_magnetic_atom": 0}]}, "ground_state": {"method": "r²SCAN+rVV10", "program": "dft", "energy_above_hull_meV_per_atom": 19}, "notes_on_the_results": {"notes": ["By their coarse meshes of k-points, the list's energies can be several meV off.", "Spins are opposed in 2/3 of the U–U pairs at 3.92 Å. The spins form alternating (100) layers, 3.4 Å apart.", "This is the lowest state found from nine collinear starts. The list's distances and energies, per U, are from rougher runs with fewer k-points, on the structure relaxed from parallel spins. With the two compared states relaxed and with the full k-points, this state lies 42 meV per U below parallel spins. The list leaves out further states, from −11.5 up.", "In its magnetic order, a distortion strains the crystal by up to 0.2% and shifts atoms by up to 0.02 Å, which is averaged out in the structure that is given."]}}